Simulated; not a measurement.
{"formula": "HfS2", "space_group": "R-3m", "property": "band gap", "method": {"name": "HSE06, without phonons or spin–orbit coupling, but for the values that name the coupling", "program": "dft", "known_error": "In our tests on 150 semiconductors to which it gave 1 to 4 eV, HSE06 missed the measured gap by 0.3 eV on average, and was up to about 1 eV too narrow in ionic ones."}, "notes": ["HSE06's band edges were sought on its k-mesh, at points where the ground state's bands lie at or near their edges, and where its own levels pointed to a narrower gap. So a place that symmetry doesn't fix is usually taken from those bands, and is only rough.", "The change that spin–orbit coupling makes to the gap is from HSE06 made self-consistent with it.", "Coordinates of k are in the reciprocal axes of the conventional cell."], "caution": "The crystal's structure or ground state is in some doubt; see the notes after the results.", "values": {"band_gap_eV": 1.78, "gap_type": "indirect", "valence_top_at": "near k = (0.06, 0.06, 0)", "conduction_bottom_at": "zone-boundary point k = (0, 0.5, 1)", "least_direct_gap_eV": 2.96, "least_direct_gap_at": "Γ", "band_gap_with_spin_orbit_eV": 1.74, "least_direct_gap_with_spin_orbit_eV": 2.86}, "measured": ["Measured on HfS2 (P-3m1): band gap 1.96 eV.", "Measured on HfS2 (P-3m1): band gap 1.96 eV (indirect).", "Measured on HfS2 (CdI2-type layered hexagonal, P-3m1): band gap 2.01 eV (single crystal, 300 K, optical absorption)."], "structure": {"cell": {"a": 3.633, "c": 18.021}, "sites": [["Hf", "3a", 0, 0, 0], ["S", "6c", 0, 0, 0.2536]], "relaxed_in": "r²SCAN+rVV10", "starting_structure": "a calculated one from the Alexandria database"}, "ground_state": {"method": "r²SCAN+rVV10", "program": "dft", "energy_above_hull_meV_per_atom": 7, "band_gap_eV": 1.26, "band_gap_with_spin_orbit_eV": 1.25, "magnetic_order": "none"}, "notes_on_the_results": {"notes": ["The remaining notes are on the crystal's structure and ground state.", "The crystal lies 7 meV per atom above another structure of this formula, in space group P-3m1."]}, "run_times": {"this_property": ["HSE06 single point with band energies, 2 runs (3 atoms): 7 s (64 k-points, bands at 1 k-point) and 17 s (256 k-points, bands at 3 k-points) on 16 vCPUs (AMD EPYC).", "HSE06+SOC single point with band energies (3 atoms, 64 k-points, bands at 1 k-point): 24 s on 16 vCPUs (AMD EPYC).", "Together these used 13 vCPU-minutes."]}}